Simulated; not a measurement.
{"formula": "BaSi", "space_group": "Cmcm", "property": "pair of antisites", "of": {"defect": "Ba and Si on each other's sites", "ends_as": "another defect, in which an exchanged atom lies far from the site that it was given", "charge": 0}, "method": {"name": "r²SCAN supercell, relaxed in a fixed cell", "program": "dft", "known_error": "It wasn't checked against measurement; in our tests larger cells changed it by up to 0.52 eV, and may change it by more where the two atoms aren't neighbours or leave their sites."}, "notes": ["Two nearby atoms of unlike elements, from among Ba and Si, were exchanged in a supercell of 48 atoms that repeats every 12.1 Å, and all atoms were relaxed in the fixed cell."], "caution": "The crystal's structure or ground state is in some doubt; see the notes after the results.", "values": {"energy_to_exchange_two_nearby_atoms_eV": 4.29}, "structure": {"cell": {"a": 5.063, "b": 12.053, "c": 4.146}, "sites": [["Ba", "4c", 0, 0.1392, 0.25], ["Si", "4c", 0, 0.4425, 0.25]], "relaxed_in": "r²SCAN", "starting_structure": "a measured one from the Crystallography Open Database"}, "ground_state": {"method": "r²SCAN", "program": "dft", "energy_above_hull_meV_per_atom": 0, "magnetic_order": "none"}, "notes_on_the_results": {"notes": ["The cheapest pair that stays exchanged is Ba–Si (3.66 Å), whose exchange takes 4.29 eV.", "The exchanged Ba ends 1.5 Å from the site that it was given, so the energy is that of what the swap turns into, and not of a plain pair of antisites. The distances that shorten by 0.4 Å or more, to under 3.6 Å, are 2 Ba–Si from 3.94 to 3.18 Å, 1 Ba–Si from 3.66 to 3.18 Å and 2 Si–Si from 3.47 to 2.72 Å. In all, 1 Si and 1 Ba move by 1.1 to 1.5 Å.", "A learned potential (PET-OMat) gave DFT its first guess, and found no other low minimum by pushing the atoms around this pair, leaving aside any in which it goes back. Ba–Si (3.47 Å) and Ba–Si (3.42 Å) don't count, since on relaxing one of the two atoms goes back to its own site. But the exchange of Ba–Si (3.47 Å) then leaves another defect, with an atom of Si 2.2 Å from the nearest Si site. That takes only about 2.7 eV, on the relaxation's k-points and with no further check, so the crystal may disorder more easily than its swap suggests.", "The remaining notes are on the crystal's structure and ground state.", "Learned potentials relaxed some other structures of this formula and put them higher, and DFT didn't calculate them, so one may still be lower."]}, "run_times": {"this_property": ["The learned potential PET-OMat, relaxations of a supercell with an antisite pair (48 atoms, 3 defect positions): 46 s on 16 vCPUs (AMD EPYC).", "r²SCAN relaxation in a fixed cell, 4 runs (48 atoms, 16 k-points): from 29 s (4 steps) to 2.3 min (17 steps) on 16 vCPUs (AMD EPYC), summing to 5.3 min.", "r²SCAN single point, 2 runs (4 atoms): 5 s (192 k-points) and 13 s (1,152 k-points) on 4 vCPUs (AMD EPYC).", "r²SCAN single point (48 atoms, 96 k-points): 59 s on 16 vCPUs (AMD EPYC).", "Together these used 1.9 vCPU-hours.", "Its runs, timed or not, include those on the perfect crystal."]}}